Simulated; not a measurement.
{"formula": "LiCl", "space_group": "Fm-3m", "property": "a first look at the phonon spectrum and its stability", "method": {"name": "harmonic phonons in a learned potential, starting from the crystal as relaxed in r²SCAN", "program": "the learned potential PET-OMAD", "settings": {"potential": "PET-OMAD"}, "run_in": "PET-OMAD", "by_quantity": ["standard entropy: PET-OMAD, harmonic, on a structure that the potential relaxed and DFT didn't, at 298 K", "heat capacity: PET-OMAD, harmonic, at constant volume, on a structure that the potential relaxed and DFT didn't, at 298 K", "highest phonon at Γ without LO–TO splitting: PET-OMAD, harmonic, on a structure that the potential relaxed and DFT didn't"], "in_general": "The potential, and not DFT, relaxes the crystal. Force constants come from moving each atom in a supercell. A potential has no electric fields or spins, so the LO–TO splitting is missing. In PET-MAD, 14 of 217 non-magnetic crystals known at room temperature have imaginary modes, and nine in ten of the stable ones' entropies lie within 8% of measured ones (CRC Handbook; Robie and Hemingway, 1995). The potential gives the forces, and no DFT is run. Our own scripts relax the crystal, and find the force constants and frequencies at the calculated wavevectors. phonopy interpolates, and the scripts sum over its modes."}, "notes": ["Dispersion: every mode's frequency in cm⁻¹ along three lines from Γ, in the reciprocal axes of the conventional cell, up to the wave that doubles the primitive cell. A point with * is interpolated."], "values": {"has_no_imaginary_phonon_by_a_learned_potential": true, "lowest_optical_phonon_at_Γ_(negative_if_imaginary)_by_a_learned_potential_in_cm⁻¹": 199, "highest_phonon_at_Γ_without_the_LO_shift_by_a_learned_potential_in_cm⁻¹": 199, "lowest_phonon_among_the_waves_that_double_the_cell_(negative_if_imaginary)_by_a_learned_potential_in_cm⁻¹": 116, "most_imaginary_phonon_(negative_or_0_if_there_is_none)_by_a_learned_potential_in_cm⁻¹": 0, "top_of_the_phonon_spectrum_by_a_learned_potential_in_cm⁻¹": 411, "mean_phonon_frequency_by_a_learned_potential_in_cm⁻¹": 197, "ratio_of_the_lowest_phonon_gap's_upper_edge_to_its_lower_(1_if_there_is_no_gap)_by_a_learned_potential": 1, "zero-point_energy_by_a_learned_potential_in_meV_per_atom": 36.6, "vibrational_entropy_at_298_K_by_a_learned_potential_in_J/(K·mol_of_atoms)": 29.1, "harmonic_heat_capacity_at_298_K_by_a_learned_potential_in_J/(K·mol_of_atoms)": 23.0}, "structure": {"cell": {"a": 5.113}, "sites": [["Li", "4a", 0, 0, 0], ["Cl", "4b", 0.5, 0.5, 0.5]], "relaxed_in": "r²SCAN", "starting_structure": "a measured one from the Crystallography Open Database"}, "notes_on_the_results": {"notes": ["Harmonic phonons in the learned potential PET-OMAD, which learned PBEsol, from moving each atom in a supercell at least 17 Å across. The potential itself relaxed the crystal, to 16.22 Å³ per atom, and every value here is for that structure, which DFT didn't relax. The potential has no electric fields, so a polar insulator's LO–TO splitting is missing, and the top of its spectrum may be too low.", "Stability: no mode is imaginary at the wavevectors that were calculated, and the interpolation finds none between them, though it can miss a weak instability to a uniform strain.", "At Γ the optical modes are at 199 (×3) cm⁻¹. The whole spectrum's top is 411 cm⁻¹.", "On the zone's boundary, where a wave doubles the cell, the lowest mode at each point is 116 cm⁻¹ at L and 122 cm⁻¹ at X. The softest has 100% of its kinetic energy on Cl, and moves the atoms mostly across the wavevector. Cl moves furthest.", "The spectrum has no gap wider than 6 cm⁻¹.", "The mean frequency is 197 cm⁻¹. By element it is 245 for Li and 149 for Cl. At 298 K the root-mean-square displacement along one axis is 0.158 Å for Li and 0.115 Å for Cl.", "The zero-point energy is 36.6 meV per atom, and the vibrational free energy, with it, is −6 meV per atom at 298 K, −126 at 600 K and −344 at 1000 K. At 298 K the entropy is 29.1 and the heat capacity at constant volume 23.0 J/(K·mol of atoms), which is 92% of 3R. These leave out anharmonicity, thermal expansion and any part of the electrons or spins.", "Along (ζ, 0, 0), ζ = 0: 0 (×3), 199 (×3); ζ = 1/4*: 60 (×2), 81, 213 (×2), 327; ζ = 1/2: 93 (×2), 155, 212 (×2), 331; ζ = 3/4*: 115 (×2), 193, 215 (×2), 261; ζ = 1: 122 (×2), 191, 220 (×2), 240.", "Along (ζ, ζ, 0), ζ = 0: as above; ζ = 1/4: 69, 77, 117, 202, 208, 394; ζ = 1/2: 117, 139, 182, 207, 224, 347; ζ = 3/4: 128, 169, 178, 214, 236, 270; ζ = 1: 122 (×2), 191, 220 (×2), 240.", "Along (ζ, ζ, ζ), ζ = 0: as above; ζ = 1/8*: 48 (×2), 77, 205 (×2), 327; ζ = 1/4*: 85 (×2), 139, 210 (×2), 410; ζ = 3/8*: 108 (×2), 191, 210 (×2), 400; ζ = 1/2: 116 (×2), 206, 210 (×2), 402."]}, "run_times": {"this_calculation": ["The learned potential PET-OMAD, relaxation, and finite-displacement phonons in a supercell (256 atoms, 12 displacements): 13 s on 4 vCPUs (AMD EPYC).", "phonopy, phonon spectrum and thermal properties from given force constants (2 atoms): 2 s on 4 vCPUs (AMD EPYC).", "phonopy, phonon dispersion from given force constants (2 atoms): 2 s on 4 vCPUs (AMD EPYC).", "Together these used 68 vCPU-seconds."]}}